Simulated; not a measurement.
{"formula": "Fe2Ni3Pd2", "space_group": "C2/m", "property": "plasma frequency and Fermi velocity", "method": {"name": "r²SCAN", "program": "The DFT code and BoltzTraP2 26.3.1", "known_error": "In our tests on 28 metals, its plasma frequencies missed the measured ones by 13% in the median and were mostly too high, most of all in the magnets Fe and FeSn, at 1.7 and 2.6 times the measured."}, "notes": ["BoltzTraP2 interpolated the bands from 5330 irreducible k-points. The sums over the Fermi surface are at 300 K, without spin–orbit coupling. The plasma frequency is Drude's, unscreened. All electrons are taken to have one mean free path λ, which isn't calculated. Correlations that make electrons heavier are left out.", "These are the figures of the magnetic order that is given, and can change much with that order.", "The remaining notes are on the crystal's structure and ground state.", "r²SCAN puts the magnetic metals Cr, Fe and Co too low in energy beside many of their compounds, so one that has been made can seem unstable, most of all where that element is among its competing phases.", "r²SCAN can give a metal moments that are too large, or that the real one lacks, and can choose the wrong order."], "structure": {"cell": {"a": 8.358, "b": 3.642, "c": 5.742, "beta": 97.62}, "sites": [["Fe", "4i", 0.1426, 0, 0.4143], ["Ni", "2a", 0, 0, 0], ["Ni", "4i", 0.2894, 0, 0.8506], ["Pd", "4i", 0.4246, 0, 0.2783]], "relaxed_in": "r²SCAN", "starting_structure": "a calculated one from the Alexandria database"}, "values": {"plasma_frequency_eV": 5.34, "rms_fermi_velocity_1e5_m_per_s": 4.42, "resistivity_times_mean_free_path_1e-16_ohm_m2": 11.1, "lowest_plasma_frequency_eV": 4.78, "highest_plasma_frequency_eV": 5.89, "resistivity_times_mean_free_path_along_best_axis_1e-16_ohm_m2": 9.19, "resistivity_times_mean_free_path_along_worst_axis_1e-16_ohm_m2": 14.6, "spin_polarisation_of_current_percent": 73}, "ground_state": {"method": "r²SCAN", "program": "dft", "energy_above_hull_meV_per_atom": 108, "magnetic_order": "ferromagnetic"}, "notes_on_the_results": {"notes": ["The plasma frequency is 5.89 eV along a, 5.31 along b and 4.78 normal to the ab plane, with a root mean square of 5.34.", "The resistivity times λ is 9.19 × 10⁻¹⁶ Ω m² along a, 10.8 along b and 14.6 normal to the ab plane, with a harmonic mean of 11.1.", "The mean plasma frequency is 4.97 eV for the majority spin and 1.97 eV for the minority spin, which add in squares. In these sums the two spins have 0.13 and 0.56 states per eV and atom, with root-mean-square velocities of 9.58 and 1.81 × 10⁵ m/s. With one relaxation time, the current's spin polarisation is 73%, in favour of the majority spin."]}, "run_times": {"this_property": ["r²SCAN single point with band energies, 21 runs (7 atoms, 1,080 k-points, spin-polarised): from 17 s (bands at 449 k-points) to 66 s (bands at 485 k-points) on 16 vCPUs, summing to 12 min.", "BoltzTraP2, band interpolation and Boltzmann transport, 3 runs (7 atoms, 13 bands): from 21 s (239 irreducible k-points) to 29 s (1,796 irreducible k-points) on 4 vCPUs (AMD EPYC), summing to 75 s.", "BoltzTraP2, band interpolation and Boltzmann transport (7 atoms, 13 bands, 5,330 irreducible k-points): 79 s on 32 vCPUs (AMD EPYC).", "Together these used 4.0 vCPU-hours."]}}